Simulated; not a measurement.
{"fragment": "TiF4", "formula": "TiF4", "covered_by": "CH3CH(CH2)CH3*, 5 in the cell, or 3.7 a nm²", "abbreviations": {"CH3CH(CH2)CH3": "isobutyl, C4H9"}, "face": "γ-TiAl(110)", "about": "Part of a network of reactions for the thermal atomic layer deposition of TiAl on itself. The slab was cut from the crystal at rev-vdW-DF2's lattice (a = 2.808, c = 4.064 Å), and is 8.4 Å thick, with its lowest 57% of atoms held and Al outermost. Its indices are those of the usual four-atom cell, whose a is √2 times that one. In rev-vdW-DF2 it had the lowest surface energy, by only 1 to 3%, of 8 endings of 5 low-index faces that aren't polar, each in its smallest cell, at chemical potentials midway between those of the film's equilibria with its two neighbouring solids. In rev-vdW-DF2's tests of this slab with Cl, CO and an adatom, a finer k-mesh than the energies' moved an energy of adsorption by up to 0.02 eV (1.3%), a wider cell (where the site was the same) by 0.02 eV (1.4%), and more held layers by 0.09 eV (6.0%), where the percentages are of those energies' mean size. The film is taken to be this form of the crystal, though it may grow in another, or be amorphous. The clean slab has no moment in rev-vdW-DF2, but r²SCAN+rVV10 has a magnetic state that is 5 meV an atom lower, which isn't used.", "method": "Plane-wave PAW DFT in our DFT code. rev-vdW-DF2 made the structures and vibrations, from starts that learned potentials proposed, and r²SCAN+rVV10, optB88-vdW and RPBE are single points on those structures. optB88-vdW is close kin to rev-vdW-DF2, so their agreement shows little. RPBE has no dispersion, so it binds large fragments too weakly, to the slab and to each other. A star marks what is adsorbed. Energies are electronic, with no zero-point energy unless they say so. PET-MAD ran with D3 dispersion. The slab is Al48Ti36, with its lowest 48 atoms held, in a cell of 1.37 nm² by 30 Å, with a dipole correction. Its k-mesh is 2×2 shifted for structures and 3×3 for energies, which are extrapolated from a Gaussian smearing of 0.2 eV. Each energy had a search for lower electronic states. rev-vdW-DF2's also tested for a magnet, and the other methods have spin only where it found one. In a bond or a structure the slab's atoms are marked (s) and the layer's (l), and z is from the slab's highest atom under the layer alone. Atoms count as bonded within 1.22 times the sum of their covalent radii plus 0.1 Å, and hollows of different stacking aren't told apart. Wavenumbers are with the slab held still, so by the reduced mass the stretch of a bond to one of its atoms is too low, by up to about half where that atom is much the lighter. The layer is held still too, so the stretch of a heavy atom's bond to one of its light atoms can be several times too low. The layer's copies are spectators, and whatever the equation names is added to them. Every structure has that same count, which stay whole on the slab but are arranged anew, and its energy is taken against the layer alone, as its own search arranged it, which needn't be the lowest way. What is added can squeeze the spectators into the rest of a small cell, which can cost more than on a wide face at this coverage. Only a metal atom that is added, bare or in a complex, may bond to spectators, and not if one of its ligands is their like. Any other bond to one counts as another species, and so as another step. Whether such a layer would form, or last at a process's temperature, isn't tested here.", "the_layer_alone_in_rev-vdW-DF2": {"copies_by_their_bonds": {"C to 1 Al": 4, "C to 1 Al; C to 1 Al and 2 Ti; H to 1 Ti (×2)": 1}, "it_rebuilds_the_face": "It moves atoms of the slab by up to about 1.4 Å."}, "known_errors": ["Against 9 binding energies of H, O and small molecules on Ru, Rh and Ir, derived from measurements, the mean absolute error was 0.33 eV (29% of the mean size) in rev-vdW-DF2, 0.49 (43%) in r²SCAN+rVV10, 0.33 (29%) in optB88-vdW and 0.29 (25%) in RPBE. In rev-vdW-DF2, all of them were too strong. RPBE's error is mostly that of NH₃ and two alkanes, which it binds too weakly or not at all. In rev-vdW-DF2, 7 differences between them of over 0.2 eV (0.61 on average) were 25% off, and 100% had the right sign. So rev-vdW-DF2 missed our pass mark (0.2 eV and 25%, with differences under 50% off and 85% right in sign). Trends between faces are barely tested. No measured case had a halogen, a precursor or a large ligand, or was on Mo or a compound.", "In all 26 whole reactions that were checked against tabulated enthalpies (of metal halides, carbonyls and RuO₄), all four methods put the way from the gaseous precursor to the film too far uphill, by a mean 1.6 to 1.9 eV a molecule (47% to 57% of the mean size). Their spread doesn't show this error, and how it's shared among the steps is unknown.", "That check is of clean faces. Among spectators only two values were checked, water's binding among O on Ru and CO's barrier to burning among O on Rh (with 0.44 of a layer, against the measured 0.5), and the mean absolute error was 0.18 eV (20% of the mean size) in rev-vdW-DF2, 0.33 (37%) in r²SCAN+rVV10, 0.18 (21%) in optB88-vdW and 0.27 (30%) in RPBE. These are too few for a pass.", "A lower arrangement may exist. A fragment that is no step's reactant has seldom had such a start.", "Of 161 random states and tops on covered faces, a search twice as long from another seed found one lower by over 0.1 eV for 29 (18%), by 1.12 eV at most, and only a higher one for 25. It found one for 1 of the 2 that had none.", "In 14 random cases with no spin in the narrower cells, VASP's r²SCAN+rVV10 gave the saddles' heights over their two ends within 0.008 eV of this program's on average (1.0% of their mean size), and 0.04 eV at worst."], "search": "The learned potential PET-MAD relaxed 112 starts, and then 64 changes to the lowest. The starts brought the free molecule down onto the layer or into a hole in it, or took its poses from the clean face, so a lower form may lie behind a barrier. Some were set aside, as one of the slab's atoms left its site (3 starts). Another learned potential relaxed the lowest again. DFT relaxed 6 of the proposed structures.", "reaction": "TiF4(g) → TiF4*", "its_energy_eV": {"covered": {"rev-vdW-DF2": -1.79, "r²SCAN+rVV10": -2.29, "optB88-vdW": -2.04, "RPBE": -0.12, "range": "2.17 eV, 139% of their mean size (0.50 eV without RPBE)", "signs": "agree"}, "clean": {"rev-vdW-DF2": -2.5, "r²SCAN+rVV10": -2.9, "optB88-vdW": -2.66, "RPBE": -1.49}}, "rise_from_the_clean_face_eV": {"rev-vdW-DF2": 0.71, "r²SCAN+rVV10": 0.6, "optB88-vdW": 0.61, "RPBE": 1.37, "range": "0.77 eV, 94% of their mean size (0.11 eV without RPBE)", "signs": "agree"}, "in_rev-vdW-DF2": {"bonded": "Ti to 4 Al and 1 Ti; F to 1 Al (×4)", "bonded_on_the_clean_face": "Ti to 4 Al and 1 Ti; F to 1 Al (×4)", "bonds_to_the_slab_Å": {"Ti1–Ti(s)": [2.64], "Ti1–Al(s)": [2.79, 2.8, 2.83, 2.84], "F2–Al(s)": [1.88], "F3–Al(s)": [1.85], "F4–Al(s)": [1.89], "F5–Al(s)": [1.86]}, "own_bonds_Å": {"Ti1–F2": 1.98, "Ti1–F3": 1.99, "Ti1–F4": 1.98, "Ti1–F5": 1.98}, "bader_charge_e": -2.11, "bader_charges_e": {"Ti1": 1.28, "F2": -0.85, "F3": -0.85, "F4": -0.84, "F5": -0.85}, "work_function_eV": {"the_layer_alone": 4.2, "with_it": 4.32}, "to_the_nearest_spectators_Å": ["F2–H(l) 2.41", "F3–H(l) 2.42", "F2–H(l) 2.65"], "structure_Å": "Ti1 0.00 0.00 0.60; F2 1.44 -1.26 1.09; F3 -1.45 1.30 1.04; F4 1.37 1.35 1.07; F5 -1.46 -1.27 1.05; Ti(s) 0.03 -0.04 -2.04; Al(s) 2.12 -1.40 -0.66; Al(s) -2.01 -1.50 -0.71; Al(s) 2.04 1.39 -0.70; Al(s) -2.04 1.39 -0.71; H(l) 1.36 -3.51 1.97; H(l) -2.31 3.10 2.40; H(l) 3.96 -0.63 1.65"}, "notes_on_the_results": {"doubts": ["TiF4*, with the layer, moves an atom of the slab by about 1.65 Å, so it doesn't simply lie on the face as that was cut."]}, "run_times": ["a search for a fragment's layers with the learned potential PET-MAD (214 atoms): 9,742 s on 16 vCPUs (AMD EPYC).", "anneals by molecular dynamics, and relaxations with a learned potential, and not DFT (149 atoms): 112 s on one shared H100.", "relaxations with a learned potential, and not DFT, 2 runs (149 to 154 atoms): 2 s each on one shared H100.", "rev-vdW-DF2 relaxation of a slab in our DFT code, 11 runs (149 to 154 atoms): 133 to 903 s each on 16 vCPUs (AMD EPYC, Intel Xeon).", "rev-vdW-DF2 single point on a slab in our DFT code, with a search for lower electronic states, 5 runs (149 to 154 atoms): 43 to 1,130 s each on 16 vCPUs (AMD EPYC, Intel Xeon).", "a search for a fragment's poses with the learned potential PET-MAD (89 atoms): 943 s on 16 vCPUs (AMD EPYC).", "a search for a fragment's poses among spectators with the learned potential PET-MAD (154 atoms): 5,579 s on 16 vCPUs (Intel Xeon).", "r²SCAN+rVV10 single point on a slab in our DFT code, with a search for lower electronic states, 3 runs (149 to 154 atoms): 194 to 600 s each on 16 vCPUs (AMD EPYC, Intel Xeon).", "optB88-vdW single point on a slab in our DFT code, with a search for lower electronic states, 2 runs (149 to 154 atoms): 149 to 245 s each on 16 vCPUs (Intel Xeon).", "RPBE single point on a slab in our DFT code, with a search for lower electronic states, 2 runs (149 to 154 atoms): 93 to 184 s each on 16 vCPUs (AMD EPYC, Intel Xeon).", "rev-vdW-DF2 force constants of an adsorbate by finite differences in our DFT code (154 atoms): 650 s on 16 vCPUs (Intel Xeon).", "rev-vdW-DF2 relaxation with a molecule's height held in our DFT code, with the learned potential PET-MAD choosing the steps, 2 runs (154 atoms): 419 to 604 s each on 16 vCPUs (Intel Xeon).", "rev-vdW-DF2 single point on a slab in our DFT code, with a search for lower electronic states (154 atoms): 619 s on 32 vCPUs (Intel Xeon).", "optB88-vdW single point on a slab in our DFT code, with a search for lower electronic states (154 atoms): 963 s on 32 vCPUs (Intel Xeon).", "RPBE single point on a slab in our DFT code, with a search for lower electronic states (154 atoms): 1,720 s on 32 vCPUs (Intel Xeon)."]}